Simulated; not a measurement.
{"formula": "KNa2AuS2", "space_group": "Pnnm", "property": "spin–orbit splittings at the band edges", "method": {"name": "r²SCAN with spin–orbit coupling", "program": "dft", "known_error": "In our tests on 11 semiconductors with no atom heavier than tellurium, r²SCAN's split-off energies were typically 5% under the measured ones (in Carrier and Wei, arXiv:cond-mat/0403409), while its gaps are usually too narrow, and its spin splittings have had only one test against measurement (Sakano et al., arXiv:1205.3005)."}, "notes": ["The bands, and so the gap, were made self-consistent with spin–orbit coupling, with no atom moved.", "The crystal has an inversion, which with time reversal keeps every level twofold, so no band's spins are split.", "Coordinates of k are in the reciprocal axes of the conventional cell.", "The remaining notes are on the crystal's structure and ground state.", "The gap in r²SCAN+rVV10 is typically 20 to 30% too narrow, by our tests.", "With spin–orbit coupling a gap in r²SCAN+rVV10 is usually too narrow, so it needn't be nearer the real one than the gap without."], "caution": "The crystal's structure or ground state is in some doubt; see the notes after the results.", "structure": {"cell": {"a": 7.41, "b": 7.565, "c": 5.025}, "sites": [["K", "2a", 0, 0, 0], ["Na", "4g", 0.362, 0.2612, 0], ["Au", "2c", 0, 0.5, 0], ["S", "4g", 0.2694, 0.6533, 0]], "relaxed_in": "r²SCAN+rVV10", "starting_structure": "a calculated one from the Alexandria database"}, "values": {"r²SCAN_gap_without_the_coupling_eV": 3.0, "r²SCAN_gap_with_the_coupling_eV": 2.87, "valence_top_at": "zone-boundary point k = (0.5, 0.5, 0)", "conduction_bottom_at": "near k = (0.28, 0.4, 0.5)", "valence_spin_splitting_meV": 0, "valence_spin_splitting_coefficient_α_eV_Å": 0, "conduction_spin_splitting_meV": 0, "conduction_spin_splitting_coefficient_α_eV_Å": 0}, "ground_state": {"method": "r²SCAN+rVV10", "program": "dft", "energy_above_hull_meV_per_atom": 28, "magnetic_order": "none"}, "notes_on_the_results": {"notes": ["Without the coupling, neither edge is a threefold level that lies clear of the other bands, so no split-off energy is given.", "The remaining notes are on the crystal's structure and ground state.", "The crystal's relaxation moved far from the starting structure."]}, "run_times": {"this_property": ["r²SCAN single point, 2 runs (12 atoms): 11 s (45 k-points) and 23 s (144 k-points) on 4 vCPUs (Intel Xeon).", "r²SCAN single point with band energies (12 atoms, 45 k-points, bands at 77 k-points): 18 s on 16 vCPUs (Intel Xeon).", "r²SCAN single point with band energies, 3 runs (12 atoms, 45 k-points): from 9 s (bands at 5 k-points) to 21 s (bands at 35 k-points) on 4 vCPUs (Intel Xeon), summing to 44 s.", "r²SCAN+SOC single point with band energies (12 atoms, 45 k-points, with a search for the band edges over many further k-points): 13 s on 16 vCPUs (Intel Xeon).", "Together these used 13 vCPU-minutes."]}}